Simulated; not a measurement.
{"formula": "BaNd2PtO5", "space_group": "P4/mbm", "property": "electronic permittivity and Born charges", "method": {"name": "HSE06 perturbation theory, with the ions held, on the structure from r²SCAN", "program": "our DFT code", "known_error": "In our tests of HSE06 on 19 crystals without moments, the electronic permittivity was typically 2% from the measured one, and at worst 35% too low, but no tested crystal had 4f in the core."}, "notes": ["The indices and the reflectance, at normal incidence, hold well below the gap and above the vibrations, and the polarisability is by Clausius and Mossotti's relation. A single permittivity is a mean over directions, and the single index and the reflectance follow from the mean electronic permittivity. The principal indices are listed lowest first, and the birefringence is their spread.", "Tensors have x along a and y in the plane of a and b, and a Born tensor is that of the atom at its site's listed position, with a row for each direction of the field. An element's sites are numbered in the structure's order.", "The structure's stability wasn't tested in HSE06.", "The values leave out spin–orbit coupling.", "The remaining notes are on the crystal's structure and ground state.", "Nd is calculated as trivalent, with its 4f electrons held in the core, so their moment and levels are left out. Its PAW file is pslibrary's, regenerated with an added f projector that was set by agreement with VASP.", "The gap in r²SCAN is usually too narrow, but the 4f levels that are left out, above all Pr's and Tb's, can really lie inside a wide gap, and make the real one narrower still.", "With spin–orbit coupling a gap in r²SCAN is usually too narrow, so it needn't be nearer the real one than the gap without.", "The ground state's values with spin–orbit coupling are our DFT code's without it, plus the changes that VASP finds in r²SCAN, since our DFT code can't add it with our PAW files that hold 4f electrons in the core."], "caution": "The crystal's structure or ground state is in some doubt; see the notes after the results.", "values": {"electronic_permittivity": 4.8, "refractive_index": 2.19, "principal_refractive_indices": [2.17, 2.17, 2.232], "birefringence": 0.063, "reflectance_below_the_gap": 0.139, "electronic_polarisability_Å3_per_formula_unit": 18.2, "electronic_permittivity_tensor": [[4.71, 0, 0], [0, 4.71, 0], [0, 0, 4.98]], "born_charges_e": [{"site": "Ba", "mean": 2.88, "tensor": [[2.97, -0.05, 0], [0.05, 2.97, 0], [0, 0, 2.7]]}, {"site": "Nd", "mean": 4.27, "tensor": [[4.29, 0.51, 0], [0.51, 4.29, 0], [0, 0, 4.23]]}, {"site": "Pt", "mean": 0.87, "tensor": [[0.09, -1.33, 0], [-1.33, 0.09, 0], [0, 0, 2.42]]}, {"site": "O1", "mean": -2.7, "tensor": [[-2.97, 0.31, 0], [-0.31, -2.97, 0], [0, 0, -2.16]]}, {"site": "O2", "mean": -2.4, "tensor": [[-2.17, -0.44, 0.5], [-0.44, -2.17, 0.5], [0.67, 0.67, -2.85]]}]}, "structure": {"cell": {"a": 6.781, "c": 5.937}, "sites": [["Ba", "2a", 0, 0, 0], ["Nd", "4h", 0.1732, 0.6732, 0.5], ["Pt", "2d", 0, 0.5, 0], ["O", "2b", 0, 0, 0.5], ["O", "8k", 0.3603, 0.8603, 0.2525]], "relaxed_in": "r²SCAN", "starting_structure": "a measured one from the Crystallography Open Database"}, "ground_state": {"method": "r²SCAN", "program": "our DFT code", "energy_above_hull_meV_per_atom": 0, "magnetic_order_without_4f_moments": "none"}, "notes_on_the_results": {"notes": ["The remaining notes are on the crystal's structure and ground state.", "The crystal's relaxation began in space group P-4b2 with 18 atoms in the primitive cell, and ended within 0.03 Å of the higher symmetry of space group P4/mbm.", "The ground state's band edges weren't searched for again with spin–orbit coupling, so its gap with that may be too wide."]}, "run_times": {"this_property": ["Our DFT code, HSE06 single point (18 atoms, 3×3×3 k-mesh): 80 s on 16 vCPUs (Intel Xeon).", "Our DFT code, HSE06 DFPT permittivity and Born charges with their ground state (18 atoms, 3×3×3 k-mesh): 3.2 min on 32 vCPUs (Intel Xeon).", "Together these used 2.1 vCPU-hours."]}}